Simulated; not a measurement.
{"formula": "KCuZrF7", "space_group": "Cmcm", "property": "magnetic ordering temperature, exchange couplings and magnons", "method": {"name": "r²SCAN+U (U = 3 eV on Cu) fit to collinear orders' energies, with a classical Monte Carlo", "program": "The DFT code and UppASD 6.0.2", "known_error": "Our tests had too few crystals with such spins to give its error."}, "notes": ["The couplings are from the energies of collinear orders, with the relaxed crystal held. 12 runs were made, in cells of up to 80 atoms. The k-meshes have 12 to 27 points.", "The Curie–Weiss temperature is much rougher than an ordering temperature, and can have the wrong sign where couplings compete.", "With the same couplings, quantum spins S would have mean-field and Curie–Weiss temperatures (S + 1)/S times as large as these classical ones.", "With a U the couplings and magnons may still be too strong. Classical spins order too low, which can hide that in the temperature.", "The remaining notes are on the crystal's structure and ground state.", "In our tests on five chlorides and bromides, the gap in r²SCAN with a U was up to 1.5 eV too narrow. We have tested no fluoride, whose gap may be several eV too narrow.", "r²SCAN+U can choose the wrong magnetic order, or give one to a crystal that really has none."], "caution": "Some of these results are doubtful; see the notes after them.", "structure": {"cell": {"a": 8.272, "b": 12.761, "c": 10.089}, "sites": [["K", "8g", 0.2378, 0.0995, 0.25], ["Cu", "8f", 0, 0.1346, 0.5709], ["Zr", "8f", 0, 0.3658, 0.069], ["F", "4a", 0, 0, 0], ["F", "4c", 0, 0.9212, 0.25], ["F", "8f", 0, 0.2058, 0.1116], ["F", "8f", 0, 0.2776, 0.6147], ["F", "8f", 0, 0.4744, 0.6133], ["F", "8g", 0.1415, 0.365, 0.25], ["F", "16h", 0.2333, 0.373, 0.0136]], "relaxed_in": "r²SCAN+U (U = 3 eV on Cu)", "starting_structure": "a measured one from the Crystallography Open Database"}, "values": {"neel_temperature_K": null}, "ground_state": {"method": "r²SCAN+U", "program": "dft", "energy_above_hull_meV_per_atom": 4, "magnetic_order": "antiferromagnetic"}, "notes_on_the_results": {"notes": ["Without a U, this fit gave KCuF₃ five times its measured temperature, so with spins on Cu none of the figures below is given as a value.", "They are fitted to E = −Σ J e·e over pairs of unit vectors, so a positive J favours parallel spins. There are 6 couplings, out to 7.2 Å, which take in those of longer bonds. Of the couplings, 2 are too small to tell from none, and taken as none. The fit misses the energies by 0.01 meV per spin, where those energies span 28 meV per spin. The spins are Cu 1.0 μB, by the orders' net moments.", "The chief couplings in meV, each with the first atom's number of such neighbours and how their spins lie: Cu–Cu −5.8 (1 at 3.61 Å, opposed), −22.5 (1 at 3.72 Å, opposed), −0.21 (2 at 6.10 Å, parallel), −0.05 (1 at 6.48 Å, opposed).", "All of one atom's couplings add up to: Cu +27.9 meV. In such a sum each counts as positive where it favours this order. In the model, parallel spins lie 28 meV per spin above this order, with the structure held.", "In the model this order is stable against every small turn, so no spiral, canting or other order lies lower.", "In a classical Monte Carlo (UppASD) it orders at 2.7 K, against 108 K in mean field. Its couplings of over a twentieth of the strongest join the spins only into chains. The Monte Carlo's figure then rests on what little holds the order together, and on the shape of the sample that was simulated, so it isn't given as a value. Whether and where the real crystal orders would also depend on quantum fluctuations and on the anisotropy, which is left out. The Curie–Weiss temperature is −111 K for these classical spins.", "Magnons, by UppASD's linear spin-wave theory without anisotropy: their band is 44 meV wide, and long waves travel at 17 km/s in the fastest direction. The long waves' speed in the slowest direction couldn't be settled."]}, "run_times": {"this_property": ["r²SCAN+U single point, 12 runs (spin-polarised): from 16 s (40 atoms, 3×3×3 k-mesh) to 51 s (80 atoms, 12 k-points) on 16 vCPUs (AMD EPYC), summing to 7.3 min.", "UppASD, classical Heisenberg Monte Carlo temperature scan with the model's ground state and spin waves (4 spins and 10 couplings per cell, supercells of some thousands of spins): 32 s on 16 vCPUs (Intel Xeon).", "Together these used 2.1 vCPU-hours."]}}